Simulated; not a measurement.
{"formula": "Sn4AsSe3", "space_group": "I4/mmm", "property": "orbital make-up of the electronic states", "method": {"name": "r²SCAN+rVV10, with Löwdin's projections of the states", "program": "our DFT code", "known_error": "In our tests on 61 crystals, our DFT code and VASP agreed within 0.05 eV on a centre and 1 point on a share nine times in ten, but another choice of orbitals often changes a share by 10 to 60% of itself, and typically moves a centre by 0.1 eV, or by 0.3 for an early metal's d and 0.7 for a metal's p."}, "notes": ["Our DFT code projects the states on free atoms' orbitals, made orthogonal by Löwdin's method, and our own script averages over energy, so counts and shares are approximate.", "A shell's centre is the mean energy of the middle 80% of its filled states, over all its element's atoms, and its marks are the means around their 10% and 90% points. Its count includes its share of the bonds, so a formally empty shell has one too.", "Energies are from the Fermi level, and states are counted down to −17 eV. A shell may have gaps between its marks, so its centre is a mean and needn't be a level. Weight in a distant band can pull a mark far out, and the centre too.", "Densities of states are of both spins, and are converged to about 5%, except beside narrow peaks and in dips. Those at the Fermi level are averaged over about 0.1 eV, so beside a steep edge they take in its tail.", "The rest of the states lies in shells that aren't named, such as most elements' outer s, or in no orbital, as between the atoms.", "These states are calculated without spin–orbit coupling, which would split Se 4p and Sn 5p."], "values": {"filled_shells": {"Sn 5s": {"electrons_per_atom": 1.8, "centre_eV": -6.23, "lower_mark_eV": -9.5, "upper_mark_eV": -1.0}, "Sn 5p": {"electrons_per_atom": 1.9, "centre_eV": null, "lower_mark_eV": null, "upper_mark_eV": -1.0}, "As 4s": {"electrons_per_atom": 1.7, "centre_eV": -10.78, "lower_mark_eV": -11.5, "upper_mark_eV": -5.5}, "As 4p": {"electrons_per_atom": 3.6, "centre_eV": -3.06, "lower_mark_eV": -7.4, "upper_mark_eV": -0.6}, "Se 4p": {"electrons_per_atom": 4.5, "centre_eV": -3.52, "lower_mark_eV": -7.0, "upper_mark_eV": -1.3}}, "states_at_the_fermi_level_per_eV_per_atom": 0.34, "mean_states_per_eV_per_atom_in_ranges_from_the_fermi_level": {"−1.5 to 0 eV": 0.39, "−0.3 to 0 eV": 0.39, "0 to 0.3 eV": 0.29, "0 to 1.5 eV": 0.23}, "shares_at_the_fermi_level_percent": {"Sn 5p": 26, "As 4p": 24, "Sn 5s": 23, "Se 4p": 21, "As 4s": 2, "the rest": 4}, "states_at_the_fermi_level_per_eV_per_atom_of_its_element": {"Sn 5s": 0.15, "Sn 5p": 0.17, "As 4s": 0.049, "As 4p": 0.65, "Se 4p": 0.18}}, "structure": {"cell": {"a": 5.886, "c": 11.925}, "sites": [["Sn", "4c", 0, 0.5, 0], ["Sn", "4e", 0, 0, 0.2415], ["As", "2a", 0, 0, 0], ["Se", "2b", 0, 0, 0.5], ["Se", "4d", 0, 0.5, 0.25]], "relaxed_in": "r²SCAN+rVV10", "starting_structure": "a calculated one from the Alexandria database"}, "ground_state": {"method": "r²SCAN+rVV10", "program": "our DFT code", "energy_above_hull_meV_per_atom": 57, "magnetic_order": "none"}, "notes_on_the_results": {"notes": ["Part of Sn 5p lies far down, among the s bands, which pull its lower mark down to −12.6 eV, and can pull its centre too, which comes out at −4.36 eV, so neither is given as a value.", "Within 1.5 eV of the Fermi level the density of states, per eV and atom and averaged over about 0.1 eV, is highest (0.57) at the upper end of that range. Within 1.5 eV of the Fermi level it is lowest (0.043) at +0.60 eV."]}, "run_times": {"this_property": ["Our DFT code, r²SCAN+rVV10 single point with density of states (8 atoms, 7×7×7 k-mesh, 13×13×13 k-mesh for the density of states): 19 s on 16 vCPUs (AMD EPYC)."]}}